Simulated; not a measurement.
{"property": "core-level binding energies and their shifts (XPS)", "surface": "Si(100)-(2×1), with one H on each dimer atom", "species": "What this step leaves on the surface.", "step": "Ligand exchange on a hydrogen-ended face, on Si(100)-(2×1), with one H on each dimer atom: MgCp₂ binds at Si–H and loses Cp as CpH", "equation": "Si–H* + MgCp₂ → Si–Mg(C₅H₅)* + CpH", "notation": "A star marks what is bound to the surface. Cp is cyclopentadienyl.", "molecules": ["MgCp₂, bis(cyclopentadienyl)magnesium", "CpH, cyclopentadiene"], "structure_from": "r²SCAN+rVV10 in our DFT code relaxed it, after a search with a learned potential. In that functional the step's energy is +0.72 eV, where a negative one is downhill. That doesn't show that the step occurs, and the product may have lower forms.", "series": ["Core levels after a step on several surfaces: MgCp₂ binds at X–H and loses Cp as CpH, changing the surface", "Core levels after a step on Si(100)-(2×1), with one H on each dimer atom: M(C₅H₅)₂ binds at Si–H and loses Cp as CpH, changing the central atom M", "Core levels after a step on Si(100)-(2×1), with one H on each dimer atom: MgL₂ binds at Si–H and loses L as HL, changing the ligand L"], "slab": "The slab was cut from the bulk crystal, with 7 atomic layers and an H-capped back. The lowest 2 layers and their H are held. Here its cell has 56 Si, 28 H, Mg and 5 C in all, on 1.18 nm², which makes 0.85 of the added species per nm². This is the flat monohydride, whereas a wafer that was last cleaned in HF is rougher and richer in H.", "definition": "A binding energy is the energy that takes one electron out of that atom's core shell, with the other electrons relaxed and the nuclei held, as in the main line of an X-ray photoelectron spectrum (XPS). It counts from the clean face's vacuum level, with the substrate's own lines held where they are on the clean face, as spectra are aligned in practice. A measured spectrum counts from the sample's Fermi level, and so lies several eV lower, so it's the distances between the lines here, the substrate's included, that compare with one. A shift is this line less the other, so that a positive one is a higher binding energy. Its initial-state part is the change in the depth of the shell's Kohn–Sham level without a hole, and its final-state part is the rest, which is negative where the hole is better screened. Satellites, multiplets and vibrations are left out.", "method": "Plane-wave PAW DFT in VASP 6.6.1, in r²SCAN, HSE06 and PBEsol, all on that one structure, with a cutoff of 450 eV, real-space projectors, Gaussian smearing of 0.05 eV, a shifted 2×2 mesh, and the Coulomb kernel cut off across the vacuum. The PAW files are Si_GW, H, Mg_GW and C. Each energy is the difference of two self-consistent total energies, with and without the hole (ΔSCF). The hole is spherical and has no spin, and the rest of the core is frozen. The runs have no spin. The electron leaves the slab. Our own classical correction turns the thin slab, with a hole in every cell, into a thick solid with one hole. It treats the hole as a charge in a layered dielectric (after Komsa and Pasquarello, Phys. Rev. Lett. 110, 095505, 2013), whose permittivity is the slab's own answer to a field in r²SCAN. With a hole the bands' fillings are held, with few or no empty bands, so VASP's warnings of too few bands and of their order are expected. The energy is minimised until a step gains under 3 meV, or for at most 16 steps (twice, if those still gain over 30), in PBEsol from the ground state's orbitals, and then in each other functional from the last one's. That aims at the state which grows out of the ground state, though where the hole pulls an empty level down, electrons can drift into it. HSE06 took one point of that mesh, plus r²SCAN's change from there to the whole mesh. Charges are Bader's, from critic2, and count the hole's own. They're only a rough guide to a shift, since a hole makes its atom's basin swell, and the border between two atoms of one element moves easily. So a species' gain of Bader electrons overstates what the hole draws from the slab, most of all where its atom is bonded to the surface. A bond here is a distance within about 0.4 Å of the sum of two covalent radii.", "scale": "The calculation gives only differences, so each functional is made to match one measured line of each element, which no shift depends on: Mg 2p3/2 at 49.5 eV from the Fermi level in magnesium (as given by the X-Ray Data Booklet), with HSE06 made to match r²SCAN on MgCp2 gas instead; C 1s at 290.84 eV in CH4 gas (as given by Wang and Chong, 2025); Si 2p3/2 at 107.1 eV in SiH4 gas (our estimate from the 107.3 eV that Ozaki et al., 2016 give for Si 2p, which we take for the doublet's centre). ", "known_errors": "Our lab check was on bare and ended faces of Si, Ge, diamond and SiC, small organic molecules on Si and Ge, and bare III–V faces. r²SCAN missed 31 measured shifts between two lines of one element in one sample by 0.12 eV on average, or 25% of their mean size (HSE06 by 0.12 eV and PBEsol by 0.14 eV), and by 0.6 at most, and had the right sign in 24 of the 25 of 0.2 eV or more. It missed 6 distances between lines of unlike elements by 0.17 eV on average, or 0.06% (HSE06 by 0.16 eV and PBEsol by 0.24 eV), and by 0.3 at most. In a change of those from one species or surface to another it missed by 0.23 eV, or 25% of the changes' mean size. That met our own marks. It had no case like this one, with such a species on this sort of substrate, so these values' errors may be larger. The scale of Mg is set in a metallic crystal, and carries over to other materials less well. On such scales r²SCAN's binding energies of gases were off from measurements by -0.1 to +0.1 eV for Sn, -1.2 to -0.3 eV for Ti, -1.1 to -0.3 eV for Cr, +0.3 to +0.4 eV for Fe and +0.2 to +0.9 eV for Co (at most 0.3%), and no other element was tested. A distance between such a line and another element's has that error too, and shifts between like compounds should be surer. On the molecules by which we chose the PAW files, r²SCAN's shifts differed on average from those of all-electron PySCF, whose whole core relaxes, by 0.29 eV for Mg (12%; 4 molecules; 0.07 eV in the final-state part alone), 0.05 eV for C (1%; 10 molecules; 0.03 eV in the final-state part alone) and 0.18 eV for Si (7%; 6 molecules; 0.11 eV in the final-state part alone). In tests on a few insulators and semiconductors, a line moved by 0.03 eV on average and 0.16 at most with the holes twice as far apart, at the same coverage (21 holes, in PBEsol); by 0.03 eV on average and 0.10 at most with a thicker slab (9 holes, in PBEsol); by 0.01 eV on average and 0.08 at most with a finer k-mesh (15 holes, in PBEsol); by 0.03 eV on average and 0.13 at most with a cutoff of 600 eV and exact projectors (9 holes, in r²SCAN). No shift of a surface species from a free molecule was checked against measurements, and such a one also has the error of the face's vacuum level. The lines are for this coverage, and include the field of the species in the other cells. In three PBEsol tests outside metals, a quarter of the coverage moved a line by 0.14 to 0.37 eV, or 14 to 27% of the species' change to the vacuum level. A line also depends on its structure: bonds 0.02 Å shorter moved one molecule's Hf 4f by 0.22 eV.", "substrate": {"about": "Its own lines are of a hole on one atom near the clean slab's middle, which is only 4 Å under its outermost atoms, moved by their initial-state shifts to the mean of that element's atoms there.", "binding_energy_eV": {"Si 2p3/2": {"r²SCAN": 103.85, "HSE06": 103.91, "PBEsol": 103.99}}, "standard_deviation_of_those_atoms'_levels_in_r²SCAN_eV": {"Si": 0.17}, "electronic_permittivity_in_the_slab's_middle_in_r²SCAN": 11.3, "change_of_the_vacuum_level_from_the_clean_face's_in_r²SCAN_eV": -0.3}, "lines": [{"line": "Mg 2p3/2", "atom": "Mg1", "which_is": "Mg in C5H5Mg, bonded to 5 C, and to Si of the surface", "atoms_like_it_with_itself": 1, "bond_lengths_ang": {"C": [2.3, 2.3, 2.3, 2.31, 2.31], "surface Si": [2.55]}, "height_over_the_clean_face's_outermost_heavy_atom_ang": 2.4, "binding_energy_eV": {"r²SCAN": 55.37, "HSE06": 55.41, "PBEsol": 55.21}, "shifts": [{"from": "free MgCp2's Mg bonded to 10 C", "eV": {"r²SCAN": -1.29, "HSE06": -1.25, "PBEsol": -1.29}, "initial-state_part_in_r²SCAN_eV": 0.67, "final-state_part_in_r²SCAN_eV": -1.96}], "in_r²SCAN": {"bader_charge_without_and_with_the_hole_e": [1.51, 1.39], "species'_gain_of_bader_electrons_with_the_hole": 0.79, "correction_for_the_hole's_images_already_included_eV": 3.01}}, {"line": "C 1s", "atom": "C2", "which_is": "C in C5H5Mg, bonded to H, 2 C and Mg", "atoms_like_it_with_itself": 5, "bond_lengths_ang": {"H": [1.08], "C": [1.42, 1.42], "Mg": [2.3]}, "height_over_the_clean_face's_outermost_heavy_atom_ang": 4.0, "binding_energy_eV": {"r²SCAN": 289.54, "HSE06": 289.57, "PBEsol": 289.56}, "shifts": [{"from": "free MgCp2's C bonded to H, 2 C and Mg", "eV": {"r²SCAN": -0.44, "HSE06": -0.44, "PBEsol": -0.52}, "initial-state_part_in_r²SCAN_eV": 0.7, "final-state_part_in_r²SCAN_eV": -1.14}], "in_r²SCAN": {"bader_charge_without_and_with_the_hole_e": [-0.19, -1.26], "species'_gain_of_bader_electrons_with_the_hole": 0.18, "correction_for_the_hole's_images_already_included_eV": 3.31}}, {"line": "Si 2p3/2", "atom": "Si3", "which_is": "surface Si bonded to 3 Si, and to Mg of the species", "atoms_like_it_with_itself": 1, "bond_lengths_ang": {"Si": [2.36, 2.36, 2.42], "species Mg": [2.55]}, "height_over_the_clean_face's_outermost_heavy_atom_ang": 0.1, "binding_energy_eV": {"r²SCAN": 103.57, "HSE06": 103.66, "PBEsol": 103.78}, "shifts": [{"from": "the substrate's own line", "eV": {"r²SCAN": -0.28, "HSE06": -0.25, "PBEsol": -0.22}, "initial-state_part_in_r²SCAN_eV": -0.31, "final-state_part_in_r²SCAN_eV": 0.03}], "in_r²SCAN": {"bader_charge_without_and_with_the_hole_e": [-0.46, -1.53], "correction_for_the_hole's_images_already_included_eV": 2.53}}], "agreement_of_the_functionals": {"shifts_whose_sign_they_agree_on": 3, "shifts_whose_sign_they_disagree_on": 0, "their_mean_span": "0.06 eV, or 9% of the shifts' mean size"}, "clean_face's_top_atoms'_binding_energies_in_r²SCAN_eV": ["Si bonded to H and 3 Si, 0.0 Å deep: 104.12", "Si bonded to 4 Si, 1.2 Å deep: 103.87"], "structure": {"about": "In Å, with z along the outward normal. The atoms with lines are numbered, and the rest of the species and the slab's nearest atoms follow.", "cell_ang": [[10.872, 0.0, 0.0], [0.0, 10.872, 0.0], [0.0, 0.0, 24.0]], "atoms": ["Mg1 0.00 0.00 0.00", "C2 -0.97 1.42 1.53", "Si3 0.47 -0.80 -2.37", "C 0.43 1.62 1.58", "C -1.24 0.08 1.93", "C -0.01 -0.54 2.24", "C 1.03 0.41 2.02", "H 0.95 2.54 1.35", "H -1.71 2.16 1.24", "H -2.22 -0.37 2.01", "H 0.12 -1.55 2.60", "H 2.08 0.25 2.18", "Si -1.27 -1.75 -3.66", "Si 1.42 0.92 -3.68", "Si 2.18 -2.51 -2.45", "H -2.85 2.51 -1.06", "H 2.82 2.24 -1.06", "H 2.59 -2.92 -1.07"]}, "run_times": ["the ground state of a slab in VASP, in PBEsol and then r²SCAN, with its answer to a field (90 atoms): 529 s on 16 vCPUs (AMD EPYC).", "the ground state of a slab in VASP, in PBEsol and then r²SCAN and then HSE06 (90 atoms): 522 s on 16 vCPUs (Intel Xeon).", "a core hole of a slab in VASP, in PBEsol and then r²SCAN, 3 runs (90 atoms): 237 to 305 s each on 16 vCPUs (AMD EPYC, Intel Xeon).", "a core hole of a slab in VASP, in PBEsol and then r²SCAN and then HSE06, 3 runs (90 atoms): 346 to 365 s each on 16 vCPUs (AMD EPYC, Intel Xeon)."]}